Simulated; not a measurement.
{"material": "amorphous SiO₂/largely crystalline HfO₂ with an oxide layer of 50% Ge and 50% Ra", "family": "dipole layers between amorphous silica and largely crystalline hafnia", "design": {"dopant": "Ra", "codopant": "Ge", "share": 50}, "added_cations_1e14_per_cm2": {"Ge": 3.63, "Ra": 3.63}, "method": "Learned potentials made this structure. NEP89 quenched the two films, and PET-MAD relaxed them, and then, with every mass set to 25 u, melted the middle of the stack at 5000 K, held it at 3200 K for 4.5 ps, cooled it to 1400 K in 9 ps and then to 100 K, and relaxed it. r²SCAN at 500 eV (PAW, Γ point, dipole correction) then relaxed it for up to 12 steps, towards 0.12 eV/Å. Atoms tagged 0 stayed where the potentials put them, and those tagged 2 moved as one body. The undoped stacks' and crystalline oxides' values were calculated beforehand in the DFT code, with the same PAW files. A threshold shift is the vacuum step of a blank, which is the same stack with a layer of HfO₂, less this stack's.", "check_against_measurements": "This method missed its check: for six elements, differences between mean shifts were 0.32 V off, where 0.25 was allowed and predicting no change gives 0.44. That supports a large change's direction, and not its size. The other quantities are unchecked. No measured shift was compared for Ge. No measured shift was compared for Ra.", "limits": "There is no silicon channel, gate metal or fixed charge, and the layer was put at the interface by hand. The potentials have no explicit long-range electrostatics. PET-MAD's energies favour large dipoles more than r²SCAN's do, so it probably exaggerates differences between layers. The slab's free faces can set its gap. The melt's height is fixed by an assumed volume for each oxide, which the added thickness mostly repeats.", "note": "This is one small glass. Its step scatters from glass to glass by 0.6 to 1.2 V, depending on the layer, so only the mean of many is a prediction. A state's shares are as the DFT code divides it among the atoms, and another division would give other shares.", "zero_of_the_shifts": "The blank only adds HfO₂ to HfO₂, which should shift nothing, yet its vacuum step lies 0.26 ± 0.05 V from that of the stack with no layer, for an unknown cause. So the zero of these shifts is unsure by about that much, and those from the blank were mostly more negative than the measured ones.", "threshold_shift_of_all_cells_V": {"mean": -0.895, "standard_error": 0.082, "cells": 118, "mean_from_the_stack_with_no_layer": -0.644}, "r2SCAN": {"vacuum_step_hafnia_less_silica_eV": -1.746, "slab_gap_eV": 2.66, "highest_filled_state_shares": {"O": 0.92, "Si": 0.04, "Hf": 0.0, "Ra": 0.03, "Ge": 0.0}, "lowest_empty_state_shares": {"O": 0.43, "Si": 0.0, "Hf": 0.56, "Ra": 0.0, "Ge": 0.01}, "threshold_shift_V": 1.198, "largest_force_left_eV_per_angstrom": 0.156, "dopants": {"Ge": {"effective_coordination_number": 3.86, "oxygen_bond_angstrom": 1.761, "share_of_its_oxygens_on_Si": 0.44, "share_of_its_oxygens_on_Hf": 0.44}, "Ra": {"effective_coordination_number": 6.11, "oxygen_bond_angstrom": 2.804, "share_of_its_oxygens_on_Si": 0.35, "share_of_its_oxygens_on_Hf": 0.57}}, "Si_O_Si_bridges": 44, "oxygens_on_one_Si": 8, "O_O_bonds": 0}, "structure_from_the_learned_potentials": {"cell_angstrom": [10.5, 10.5, 30.0], "elements": "O O Si Si O O O O O Si O O O Si Si Si O O Si O Si O O Si O Si O Si O O O O O O O Si Si O Si O Si Si Si O O O Si Si O Si O O O O Si O O Si O O O O O O Si O O O O O Si O Hf O O O O Hf Hf Hf O O O O O Hf O Hf O Hf O O O O Hf Hf O O Hf O O O Hf Hf Hf O O O O Hf O O Hf O O Hf Hf O O O O O O O O Hf O Hf O O O O Hf O O O Hf Hf O Hf O O Hf O O O Ra O Ge Ra Ge O O Ge O O O O Ge O O Ra Ra O", "tags": "01011100010100111110101100111011011000000010000101000001101110110101001122121222111121212111222212121112122211222112112212211112111212212221121211111111111111111111", "positions_angstrom": [[4.548, 9.423, 6.501], [9.873, 3.488, 9.548], [1.286, 8.733, 9.111], [0.468, 2.352, 10.002], [5.954, 1.539, 13.252], [3.649, 0.327, 10.589], [8.358, 1.677, 8.672], [8.595, 7.397, 7.965], [8.01, 4.345, 7.777], [3.72, 6.486, 10.392], [7.079, 8.586, 6.012], [10.255, 1.194, 10.903], [4.397, 6.359, 8.888], [4.321, 5.8, 7.392], [3.774, 9.535, 11.64], [6.262, 10.417, 13.247], [9.29, 9.125, 10.244], [3.812, 2.33, 18.673], [8.079, 6.658, 12.218], [0.946, 1.65, 8.654], [9.339, 7.618, 9.471], [2.76, 8.645, 8.423], [5.98, 1.15, 9.897], [6.051, 2.861, 12.22], [8.089, 6.135, 5.786], [7.242, 4.876, 6.432], [7.817, 10.273, 12.83], [4.412, 1.627, 9.999], [8.997, 9.48, 15.06], [6.336, 0.711, 5.53], [3.69, 8.048, 10.879], [2.28, 5.701, 10.64], [6.229, 2.314, 7.569], [6.502, 6.783, 12.584], [2.43, 4.335, 12.941], [0.662, 1.818, 7.043], [0.393, 9.435, 6.436], [3.767, 2.085, 8.504], [6.037, 2.273, 5.972], [2.039, 2.406, 6.467], [8.977, 3.139, 8.241], [6.831, 1.205, 8.57], [10.373, 10.086, 11.062], [0.237, 0.528, 6.137], [6.647, 10.227, 7.949], [4.456, 2.57, 5.831], [3.451, 2.866, 7.086], [8.996, 9.352, 13.419], [1.895, 8.942, 5.994], [1.632, 4.483, 11.547], [9.952, 2.892, 6.958], [6.951, 3.549, 5.46], [3.434, 4.455, 7.368], [9.718, 8.455, 5.843], [8.378, 7.651, 6.378], [4.785, 2.767, 11.162], [1.736, 3.063, 10.712], [3.227, 8.516, 6.849], [10.334, 9.846, 12.683], [0.02, 4.586, 11.821], [2.839, 9.637, 12.903], [3.613, 6.975, 6.522], [5.746, 4.155, 13.187], [4.702, 5.621, 11.328], [6.135, 9.835, 6.451], [8.543, 6.723, 10.636], [0.512, 7.299, 9.287], [8.827, 7.791, 13.104], [0.296, 9.447, 8.049], [5.799, 5.492, 6.826], [5.3, 5.695, 12.806], [1.298, 9.571, 10.481], [1.465, 0.242, 23.01], [5.299, 8.996, 22.531], [7.962, 3.663, 16.893], [0.096, 0.245, 24.483], [1.078, 7.238, 20.791], [9.302, 1.991, 24.111], [1.464, 7.242, 23.009], [9.302, 8.99, 24.113], [7.609, 3.074, 11.702], [8.452, 5.336, 13.074], [6.463, 2.023, 18.869], [1.616, 6.396, 14.862], [5.345, 7.244, 24.489], [7.542, 7.178, 18.951], [8.156, 0.241, 24.539], [5.084, 5.482, 20.426], [2.576, 1.992, 22.727], [10.236, 5.519, 20.316], [3.643, 5.469, 18.888], [3.823, 0.384, 16.811], [0.097, 7.244, 24.484], [8.156, 3.742, 24.538], [4.049, 8.99, 24.114], [6.713, 7.242, 23.015], [1.155, 5.326, 18.92], [0.049, 5.497, 22.526], [2.865, 0.402, 18.452], [7.824, 1.992, 22.727], [1.149, 10.436, 16.96], [8.979, 7.259, 20.499], [7.738, 3.81, 18.8], [1.464, 3.742, 23.01], [4.971, 8.977, 20.338], [8.156, 7.241, 24.54], [5.345, 0.243, 24.488], [7.825, 5.493, 22.726], [3.853, 3.745, 20.804], [5.097, 2.069, 20.395], [7.827, 8.991, 22.727], [5.345, 3.743, 24.49], [4.048, 5.491, 24.116], [9.28, 0.251, 20.668], [1.114, 3.75, 20.922], [4.049, 1.99, 24.116], [7.661, 0.348, 19.147], [6.388, 7.191, 20.777], [0.05, 8.996, 22.527], [5.298, 5.496, 22.532], [3.866, 7.247, 20.716], [0.096, 3.743, 24.482], [2.904, 3.742, 24.538], [6.546, 9.042, 19.018], [1.322, 1.938, 19.102], [10.24, 2.118, 20.349], [6.402, 3.776, 20.815], [6.714, 0.241, 23.016], [6.451, 0.327, 20.864], [9.003, 1.916, 18.756], [3.928, 0.293, 20.295], [2.904, 0.241, 24.538], [2.469, 7.108, 19.202], [0.049, 1.996, 22.525], [2.578, 8.992, 22.723], [1.162, 9.612, 19.512], [9.301, 5.491, 24.112], [6.713, 3.742, 23.015], [5.298, 1.997, 22.532], [2.473, 3.75, 19.357], [1.077, 7.63, 17.6], [2.903, 7.241, 24.537], [10.083, 8.893, 20.569], [2.576, 5.492, 22.725], [9.128, 3.805, 20.415], [9.531, 2.894, 13.909], [5.112, 2.551, 16.162], [5.341, 9.626, 12.218], [7.434, 9.312, 16.033], [3.015, 8.781, 15.173], [0.411, 9.194, 17.888], [4.278, 6.151, 13.99], [8.953, 5.65, 18.617], [9.078, 3.781, 12.544], [3.044, 4.006, 15.703], [3.581, 8.784, 18.7], [9.247, 9.105, 18.546], [7.533, 0.228, 17.031], [2.765, 5.166, 14.474], [6.177, 9.734, 14.781], [7.53, 7.734, 16.776], [9.712, 1.742, 16.073], [9.747, 5.902, 15.858], [6.397, 5.499, 18.803]]}, "structure_after_r2SCAN": {"cell_angstrom": [10.5, 10.5, 30.0], "elements": "O O Si Si O O O O O Si O O O Si Si Si O O Si O Si O O Si O Si O Si O O O O O O O Si Si O Si O Si Si Si O O O Si Si O Si O O O O Si O O Si O O O O O O Si O O O O O Si O Hf O O O O Hf Hf Hf O O O O O Hf O Hf O Hf O O O O Hf Hf O O Hf O O O Hf Hf Hf O O O O Hf O O Hf O O Hf Hf O O O O O O O O Hf O Hf O O O O Hf O O O Hf Hf O Hf O O Hf O O O Ra O Ge Ra Ge O O Ge O O O O Ge O O Ra Ra O", "tags": "01011100010100111110101100111011011000000010000101000001101110110101001122121222111121212111222212121112122211222112112212211112111212212221121211111111111111111111", "positions_angstrom": [[4.548, 9.423, 6.501], [9.869, 3.493, 9.551], [1.286, 8.733, 9.111], [0.486, 2.372, 10.005], [6.078, 1.717, 12.854], [3.615, 0.422, 10.509], [8.358, 1.677, 8.672], [8.595, 7.397, 7.965], [8.01, 4.345, 7.777], [3.738, 6.558, 10.377], [7.079, 8.586, 6.012], [10.265, 1.198, 10.841], [4.397, 6.359, 8.888], [4.321, 5.8, 7.392], [3.817, 9.619, 11.52], [6.339, 10.606, 12.871], [9.324, 9.158, 10.184], [3.773, 2.979, 18.013], [8.024, 6.786, 12.22], [0.946, 1.65, 8.654], [9.335, 7.643, 9.463], [2.76, 8.645, 8.423], [5.987, 1.213, 9.906], [6.062, 3.082, 11.924], [8.089, 6.135, 5.786], [7.242, 4.876, 6.432], [7.893, 10.376, 12.491], [4.411, 1.7, 9.961], [9.026, 9.854, 14.856], [6.336, 0.711, 5.53], [3.695, 8.124, 10.798], [2.326, 5.76, 10.621], [6.229, 2.314, 7.569], [6.467, 6.898, 12.692], [2.276, 4.459, 13.016], [0.662, 1.818, 7.043], [0.393, 9.435, 6.436], [3.767, 2.085, 8.504], [6.037, 2.273, 5.972], [2.039, 2.406, 6.467], [8.977, 3.139, 8.241], [6.831, 1.205, 8.57], [10.417, 10.11, 10.992], [0.237, 0.528, 6.137], [6.647, 10.227, 7.949], [4.456, 2.57, 5.831], [3.451, 2.866, 7.086], [9.018, 9.53, 13.261], [1.895, 8.942, 5.994], [1.599, 4.608, 11.534], [9.952, 2.892, 6.958], [6.951, 3.549, 5.46], [3.434, 4.455, 7.368], [9.718, 8.455, 5.843], [8.378, 7.651, 6.378], [4.723, 2.966, 10.97], [1.682, 3.138, 10.774], [3.227, 8.516, 6.849], [10.422, 9.836, 12.587], [0.006, 4.907, 11.627], [2.969, 9.756, 12.823], [3.613, 6.975, 6.522], [5.773, 4.228, 13.075], [4.709, 5.753, 11.363], [6.135, 9.835, 6.451], [8.463, 6.828, 10.63], [0.512, 7.299, 9.287], [8.757, 7.941, 13.102], [0.296, 9.447, 8.049], [5.799, 5.492, 6.826], [5.288, 5.777, 12.843], [1.347, 9.596, 10.447], [1.356, 1.005, 22.348], [5.191, 9.76, 21.869], [7.943, 4.435, 16.317], [-0.013, 1.009, 23.821], [0.981, 7.99, 20.16], [9.193, 2.755, 23.448], [1.355, 8.005, 22.347], [9.193, 9.754, 23.451], [7.492, 3.5, 11.246], [8.463, 5.432, 12.983], [6.386, 2.778, 18.242], [1.607, 6.79, 14.637], [5.236, 8.008, 23.827], [7.42, 7.87, 18.42], [8.047, 1.005, 23.876], [4.93, 6.212, 19.766], [2.468, 2.755, 22.064], [10.17, 6.242, 19.683], [3.555, 6.309, 18.164], [3.869, 0.955, 16.241], [-0.012, 8.008, 23.821], [8.047, 4.506, 23.875], [3.94, 9.754, 23.452], [6.604, 8.006, 22.353], [1.03, 6.1, 18.225], [-0.06, 6.261, 21.864], [2.817, 1.123, 17.786], [7.716, 2.756, 22.065], [1.168, 11.17, 16.326], [8.904, 8.033, 19.902], [7.666, 4.54, 18.2], [1.355, 4.506, 22.347], [4.87, 9.721, 19.704], [8.047, 8.004, 23.878], [5.236, 1.007, 23.826], [7.716, 6.256, 22.064], [3.73, 4.509, 19.978], [4.979, 2.82, 19.726], [7.718, 9.755, 22.065], [5.236, 4.507, 23.827], [3.94, 6.255, 23.453], [9.222, 1.011, 20.042], [1.074, 4.518, 20.199], [3.94, 2.754, 23.454], [7.598, 1.121, 18.544], [6.262, 7.931, 20.179], [-0.059, 9.76, 21.864], [5.19, 6.26, 21.87], [3.749, 7.985, 20.107], [-0.013, 4.507, 23.819], [2.795, 4.506, 23.875], [6.494, 9.792, 18.461], [1.214, 2.73, 18.333], [10.209, 2.893, 19.68], [6.284, 4.517, 20.209], [6.605, 1.004, 22.354], [6.364, 1.109, 20.236], [8.92, 2.68, 18.154], [3.835, 1.019, 19.686], [2.796, 1.005, 23.876], [2.358, 7.869, 18.584], [-0.06, 2.76, 21.862], [2.469, 9.756, 22.061], [1.114, 10.371, 18.883], [9.192, 6.255, 23.449], [6.604, 4.506, 22.353], [5.189, 2.761, 21.869], [2.41, 4.504, 18.392], [1.005, 8.404, 16.989], [2.794, 8.005, 23.874], [10.013, 9.655, 19.898], [2.468, 6.256, 22.063], [9.053, 4.535, 19.833], [9.439, 2.735, 13.178], [5.27, 3.017, 15.618], [5.432, 9.732, 11.905], [7.41, 9.908, 15.699], [3.408, 8.967, 15.086], [0.358, 9.977, 17.229], [4.289, 6.094, 14.087], [8.831, 6.369, 18.092], [9.037, 3.982, 12.135], [2.639, 4.424, 15.947], [3.523, 9.496, 18.082], [9.198, 9.9, 17.877], [7.437, 0.964, 16.459], [2.602, 5.424, 14.5], [6.174, 10.061, 14.422], [7.346, 8.324, 16.389], [9.926, 2.586, 15.586], [9.62, 6.63, 15.496], [6.274, 6.203, 18.211]]}, "run_times": ["melt and quench of 2 cells with the learned potential PET-MAD, 64 runs (164 atoms): 2,034 to 4,594 s each on 4 vCPUs (AMD EPYC, Intel Xeon).", "r²SCAN relaxation, 128 runs (164 atoms): 271 to 3,019 s each on 16 vCPUs (AMD EPYC, Intel Xeon).", "HSE06 single point, 4 runs (164 atoms): 438 to 837 s each on 16 vCPUs (AMD EPYC, Intel Xeon)."]}